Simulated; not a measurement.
{"material": "amorphous SiO₂/largely crystalline HfO₂ with an oxide layer of 75% W and 25% Sr", "family": "dipole layers between amorphous silica and largely crystalline hafnia", "design": {"dopant": "W", "codopant": "Sr", "share": 25}, "added_cations_1e14_per_cm2": {"Sr": 1.81, "W": 5.44}, "method": "Learned potentials made this structure. NEP89 quenched the two films, and PET-MAD relaxed them, and then, with every mass set to 25 u, melted the middle of the stack at 5000 K, held it at 3200 K for 4.5 ps, cooled it to 1400 K in 9 ps and then to 100 K, and relaxed it. r²SCAN at 500 eV (PAW, Γ point, dipole correction) then relaxed it for up to 12 steps, towards 0.12 eV/Å. Atoms tagged 0 stayed where the potentials put them, and those tagged 2 moved as one body. The undoped stacks' and crystalline oxides' values were calculated beforehand in the DFT code, with the same PAW files. A threshold shift is the vacuum step of a blank, which is the same stack with a layer of HfO₂, less this stack's.", "check_against_measurements": "This method missed its check: for six elements, differences between mean shifts were 0.32 V off, where 0.25 was allowed and predicting no change gives 0.44. That supports a large change's direction, and not its size. The other quantities are unchecked. Measured with Sr alone, in other stacks: the most negative of five caps of unknown dose (Kirsch et al., Applied Physics Letters, 2008), whose shifts were 0.25 to 0.6 V in size (Sivasubramani et al., VLSI Symposium 2007). No measured shift was compared for W.", "limits": "There is no silicon channel, gate metal or fixed charge, and the layer was put at the interface by hand. The potentials have no explicit long-range electrostatics. PET-MAD's energies favour large dipoles more than r²SCAN's do, so it probably exaggerates differences between layers. The slab's free faces can set its gap. The melt's height is fixed by an assumed volume for each oxide, which the added thickness mostly repeats.", "note": "This is one small glass. Its step scatters from glass to glass by 0.6 to 1.2 V, depending on the layer, so only the mean of many is a prediction. A state's shares are as the DFT code divides it among the atoms, and another division would give other shares.", "zero_of_the_shifts": "The blank only adds HfO₂ to HfO₂, which should shift nothing, yet its vacuum step lies 0.26 ± 0.05 V from that of the stack with no layer, for an unknown cause. So the zero of these shifts is unsure by about that much, and those from the blank were mostly more negative than the measured ones.", "threshold_shift_of_all_cells_V": {"mean": -0.501, "standard_error": 0.077, "cells": 128, "mean_from_the_stack_with_no_layer": -0.236}, "r2SCAN": {"vacuum_step_hafnia_less_silica_eV": 0.376, "slab_gap_eV": 3.106, "highest_filled_state_shares": {"O": 0.95, "Si": 0.0, "Hf": 0.05, "W": 0.0, "Sr": 0.0}, "lowest_empty_state_shares": {"O": 0.39, "Si": 0.0, "Hf": 0.05, "W": 0.55, "Sr": 0.0}, "threshold_shift_V": -1.764, "largest_force_left_eV_per_angstrom": 0.114, "dopants": {"Sr": {"effective_coordination_number": 5.74, "oxygen_bond_angstrom": 2.523, "share_of_its_oxygens_on_Si": 0.17, "share_of_its_oxygens_on_Hf": 0.17}, "W": {"effective_coordination_number": 4.08, "oxygen_bond_angstrom": 1.799, "share_of_its_oxygens_on_Si": 0.0, "share_of_its_oxygens_on_Hf": 0.52}}, "Si_O_Si_bridges": 48, "oxygens_on_one_Si": 0, "O_O_bonds": 0}, "structure_from_the_learned_potentials": {"cell_angstrom": [10.5, 10.5, 30.0], "elements": "O O O Si O O Si Si O O O O O O Si O O Si Si O O O Si O O Si Si Si Si O O O Si Si O O O O O O O O O Si O Si O O O O O O Si Si Si O Si O Si O Si O O Si O Si Si O O O O O O O Hf O O O Hf O O O Hf O O O O Hf Hf Hf O Hf Hf Hf O Hf Hf O Hf O Hf Hf O O O Hf Hf O O O O O Hf O O O Hf O O O Hf Hf O Hf O Hf Hf O O O O O O O O O Hf O O O O O O O O W W O W O Sr W Sr O O O O W O W O O O O O O O O O O O O", "tags": "0010101110110011100001100000111101010111100011001100110001111111000011002121222112111212221121211121112122122111121222122221211111122211222212121111111111111111111111111111", "positions_angstrom": [[1.993, 1.491, 8.658], [4.124, 2.274, 7.261], [2.09, 8.76, 12.195], [9.264, 4.665, 5.737], [8.789, 9.252, 10.055], [5.684, 2.677, 5.23], [4.665, 10.133, 9.273], [3.799, 4.049, 10.943], [7.908, 1.113, 9.905], [8.797, 4.752, 7.291], [7.316, 8.37, 12.03], [0.917, 5.713, 9.444], [2.145, 7.383, 7.721], [10.11, 0.345, 8.413], [6.497, 5.375, 10.334], [10.028, 8.792, 12.302], [3.519, 3.648, 9.417], [0.971, 0.713, 7.65], [4.201, 2.12, 5.655], [4.209, 0.537, 5.293], [8.827, 8.846, 5.746], [3.886, 2.726, 11.848], [8.64, 10.473, 8.993], [0.707, 1.694, 6.368], [6.186, 9.282, 5.726], [2.077, 8.446, 6.488], [9.853, 7.606, 6.056], [4.667, 9.713, 6.114], [4.642, 1.376, 11.468], [4.67, 8.142, 11.911], [7.901, 5.181, 11.147], [6.622, 4.643, 8.897], [0.854, 7.152, 8.686], [8.945, 3.934, 11.008], [7.365, 2.613, 7.36], [5.21, 4.812, 11.119], [4.688, 10.034, 7.702], [3.397, 9.326, 9.921], [0.674, 6.54, 11.97], [0.796, 8.21, 9.941], [3.865, 0.142, 12.136], [10.065, 7.369, 7.682], [2.804, 2.816, 5.082], [7.881, 3.848, 8.278], [4.637, 1.155, 9.841], [7.7, 1.397, 11.495], [1.689, 9.894, 7.093], [1.978, 3.761, 7.359], [10.484, 4.166, 11.382], [6.248, 6.934, 10.09], [3.549, 8.567, 5.813], [7.71, 10.076, 7.75], [3.48, 9.201, 11.546], [1.058, 5.301, 11.02], [2.926, 2.761, 8.228], [8.186, 3.61, 5.064], [1.425, 3.113, 5.974], [5.957, 9.468, 10.022], [8.624, 9.234, 11.664], [8.48, 0.224, 12.307], [6.046, 8.205, 11.037], [8.412, 2.753, 11.96], [6.172, 1.424, 11.953], [0.773, 8.075, 11.562], [9.304, 6.249, 5.32], [7.235, 2.443, 5.738], [7.643, 9.903, 6.139], [7.726, 0.898, 5.447], [8.894, 3.457, 9.466], [2.566, 4.942, 11.435], [0.268, 4.088, 5.403], [0.856, 7.983, 5.505], [8.286, 4.833, 24.884], [0.14, 9.943, 19.282], [1.742, 3.08, 24.508], [5.515, 2.982, 19.55], [8.284, 1.333, 24.88], [0.27, 10.081, 23.123], [9.657, 8.33, 23.409], [9.867, 8.596, 21.329], [2.02, 2.18, 19.786], [0.268, 3.082, 23.121], [1.8, 0.52, 18.291], [7.22, 1.026, 20.824], [7.256, 5.155, 20.395], [2.993, 10.088, 22.925], [1.92, 8.098, 20.993], [1.742, 10.081, 24.51], [1.743, 6.579, 24.504], [6.993, 6.58, 24.512], [5.761, 9.784, 16.294], [8.965, 5.134, 19.236], [4.408, 8.333, 23.406], [0.945, 9.954, 21.126], [3.037, 8.333, 24.876], [9.096, 8.603, 19.402], [3.389, 8.526, 19.508], [5.018, 9.71, 19.185], [6.989, 3.08, 24.509], [10.411, 1.279, 21.386], [7.079, 2.929, 20.86], [4.968, 2.816, 17.538], [0.594, 1.332, 24.936], [2.281, 6.454, 19.126], [3.037, 4.83, 24.874], [9.656, 1.331, 23.409], [0.376, 3.075, 20.555], [5.845, 8.334, 24.936], [5.518, 3.08, 23.118], [8.406, 10.48, 15.65], [7.724, 9.887, 18.47], [7.772, 6.667, 18.179], [6.028, 9.953, 20.776], [2.995, 6.582, 22.92], [2.559, 9.11, 17.795], [5.521, 6.582, 23.122], [4.404, 1.33, 23.409], [0.596, 4.834, 24.934], [7.225, 8.246, 20.553], [8.244, 10.081, 22.925], [6.992, 10.081, 24.508], [9.654, 4.831, 23.409], [8.287, 8.331, 24.882], [3.639, 3.146, 20.624], [0.596, 8.328, 24.935], [1.079, 6.269, 20.9], [5.993, 6.58, 20.985], [9.822, 2.535, 15.46], [3.511, 1.442, 17.55], [4.482, 1.447, 21.363], [4.69, 4.917, 21.319], [8.243, 6.581, 22.926], [0.271, 6.58, 23.114], [5.844, 4.831, 24.933], [2.618, 10.294, 20.06], [10.464, 1.812, 18.116], [4.408, 4.831, 23.404], [5.842, 1.33, 24.935], [2.99, 3.076, 22.921], [3.035, 1.332, 24.884], [1.942, 4.45, 21.038], [8.24, 3.084, 22.924], [9.95, 4.925, 21.278], [5.523, 10.082, 23.116], [3.415, 6.091, 16.71], [10.309, 3.19, 16.995], [7.169, 0.086, 16.89], [5.961, 4.66, 17.207], [2.905, 1.674, 15.387], [9.118, 6.969, 14.988], [3.602, 8.61, 15.7], [2.276, 5.256, 17.723], [10.437, 0.441, 14.327], [1.88, 2.111, 14.035], [4.176, 3.01, 15.654], [1.484, 0.731, 16.242], [5.076, 6.856, 19.054], [6.097, 6.372, 17.581], [0.782, 6.164, 16.75], [10.376, 7.555, 16.0], [3.798, 0.316, 14.771], [0.465, 4.381, 18.822], [6.683, 1.819, 17.14], [1.558, 3.739, 16.596], [8.798, 3.14, 19.915], [8.89, 4.268, 17.351], [4.705, 8.256, 21.327], [3.439, 4.068, 18.521], [0.965, 8.602, 15.038], [5.8, 7.269, 16.145], [10.073, 6.8, 19.515], [9.655, 8.463, 17.346]]}, "structure_after_r2SCAN": {"cell_angstrom": [10.5, 10.5, 30.0], "elements": "O O O Si O O Si Si O O O O O O Si O O Si Si O O O Si O O Si Si Si Si O O O Si Si O O O O O O O O O Si O Si O O O O O O Si Si Si O Si O Si O Si O O Si O Si Si O O O O O O O Hf O O O Hf O O O Hf O O O O Hf Hf Hf O Hf Hf Hf O Hf Hf O Hf O Hf Hf O O O Hf Hf O O O O O Hf O O O Hf O O O Hf Hf O Hf O Hf Hf O O O O O O O O O Hf O O O O O O O O W W O W O Sr W Sr O O O O W O W O O O O O O O O O O O O", "tags": "0010101110110011100001100000111101010111100011001100110001111111000011002121222112111212221121211121112122122111121222122221211111122211222212121111111111111111111111111111", "positions_angstrom": [[1.993, 1.491, 8.658], [4.124, 2.274, 7.261], [2.099, 8.739, 12.211], [9.264, 4.665, 5.737], [8.798, 9.211, 10.018], [5.684, 2.677, 5.23], [4.681, 10.075, 9.292], [3.762, 3.976, 10.971], [7.896, 1.072, 9.915], [8.797, 4.752, 7.291], [7.355, 8.176, 11.949], [0.919, 5.712, 9.434], [2.145, 7.383, 7.721], [10.11, 0.345, 8.413], [6.47, 5.251, 10.377], [10.01, 8.781, 12.273], [3.518, 3.626, 9.423], [0.971, 0.713, 7.65], [4.201, 2.12, 5.655], [4.209, 0.537, 5.293], [8.827, 8.846, 5.746], [3.739, 2.621, 11.833], [8.643, 10.459, 8.995], [0.707, 1.694, 6.368], [6.186, 9.282, 5.726], [2.077, 8.446, 6.488], [9.853, 7.606, 6.056], [4.667, 9.713, 6.114], [4.64, 1.346, 11.489], [4.676, 8.046, 11.914], [7.88, 5.06, 11.172], [6.602, 4.571, 8.914], [0.854, 7.152, 8.686], [8.973, 3.858, 11.008], [7.365, 2.613, 7.36], [5.217, 4.638, 11.171], [4.688, 10.034, 7.702], [3.416, 9.306, 9.981], [0.675, 6.541, 11.954], [0.806, 8.212, 9.934], [4.016, 0.063, 12.216], [10.065, 7.369, 7.682], [2.804, 2.816, 5.082], [7.881, 3.848, 8.278], [4.662, 1.092, 9.864], [7.688, 1.357, 11.507], [1.689, 9.894, 7.093], [1.978, 3.761, 7.359], [10.505, 4.152, 11.356], [6.166, 6.793, 10.093], [3.549, 8.567, 5.813], [7.71, 10.076, 7.75], [3.522, 9.158, 11.616], [1.062, 5.3, 11.013], [2.926, 2.761, 8.228], [8.186, 3.61, 5.064], [1.425, 3.113, 5.974], [5.97, 9.353, 10.001], [8.587, 9.149, 11.616], [8.284, 0.082, 12.312], [6.032, 8.083, 11.022], [8.544, 2.63, 11.945], [6.166, 1.595, 11.922], [0.785, 8.08, 11.56], [9.304, 6.249, 5.32], [7.235, 2.443, 5.738], [7.643, 9.903, 6.139], [7.726, 0.898, 5.447], [8.907, 3.43, 9.446], [2.57, 4.94, 11.424], [0.268, 4.088, 5.403], [0.856, 7.983, 5.505], [7.666, 4.115, 25.127], [-0.422, 9.23, 19.525], [1.122, 2.362, 24.751], [4.91, 2.254, 19.796], [7.664, 0.616, 25.122], [-0.35, 9.363, 23.366], [9.037, 7.612, 23.652], [9.288, 7.871, 21.568], [1.401, 1.471, 20.006], [-0.352, 2.364, 23.364], [1.228, -0.185, 18.529], [6.615, 0.329, 21.095], [6.634, 4.44, 20.578], [2.373, 9.37, 23.168], [1.344, 7.39, 21.233], [1.122, 9.363, 24.753], [1.123, 5.862, 24.747], [6.373, 5.863, 24.755], [5.241, 9.081, 16.545], [8.375, 4.413, 19.47], [3.788, 7.615, 23.649], [0.366, 9.24, 21.379], [2.417, 7.615, 25.119], [8.544, 7.88, 19.635], [2.823, 7.834, 19.77], [4.458, 9.007, 19.469], [6.369, 2.362, 24.752], [9.832, 0.562, 21.632], [6.467, 2.224, 21.119], [4.409, 2.111, 17.788], [-0.026, 0.614, 25.179], [1.659, 5.726, 19.357], [2.417, 4.112, 25.117], [9.036, 0.613, 23.652], [-0.233, 2.363, 20.814], [5.225, 7.617, 25.179], [4.898, 2.362, 23.361], [7.875, 9.806, 15.896], [7.171, 9.164, 18.716], [7.227, 5.983, 18.4], [5.476, 9.218, 21.055], [2.375, 5.865, 23.163], [2.002, 8.405, 18.049], [4.901, 5.865, 23.365], [3.784, 0.612, 23.652], [-0.024, 4.116, 25.177], [6.648, 7.515, 20.803], [7.624, 9.363, 23.168], [6.372, 9.363, 24.751], [9.034, 4.114, 23.652], [7.667, 7.613, 25.125], [3.032, 2.433, 20.857], [-0.024, 7.61, 25.178], [0.486, 5.568, 21.158], [5.409, 5.86, 21.252], [9.259, 1.913, 15.652], [2.963, 0.73, 17.763], [3.855, 0.751, 21.613], [4.109, 4.188, 21.568], [7.623, 5.863, 23.169], [-0.349, 5.862, 23.357], [5.224, 4.113, 25.176], [2.034, 9.597, 20.301], [9.849, 1.066, 18.272], [3.788, 4.113, 23.647], [5.222, 0.612, 25.178], [2.37, 2.359, 23.164], [2.415, 0.615, 25.127], [1.344, 3.744, 21.271], [7.62, 2.367, 23.167], [9.351, 4.222, 21.516], [4.903, 9.364, 23.359], [2.756, 5.377, 16.903], [9.727, 2.5, 17.225], [6.64, -0.605, 17.143], [5.384, 3.955, 17.48], [2.404, 0.948, 15.615], [8.576, 6.352, 15.144], [3.061, 7.907, 15.969], [1.669, 4.53, 17.959], [9.92, -0.206, 14.65], [1.384, 1.425, 14.268], [3.668, 2.283, 15.876], [0.978, 0.002, 16.456], [4.486, 6.149, 19.308], [5.535, 5.665, 17.865], [0.126, 5.377, 16.945], [9.83, 6.845, 16.209], [3.279, -0.403, 14.935], [-0.134, 3.635, 19.036], [6.131, 1.115, 17.419], [1.01, 2.986, 16.857], [8.206, 2.426, 20.188], [8.278, 3.536, 17.609], [4.12, 7.535, 21.578], [2.862, 3.365, 18.744], [0.475, 7.866, 15.275], [5.189, 6.555, 16.436], [9.496, 6.072, 19.75], [9.13, 7.756, 17.565]]}, "run_times": ["melt and quench of 2 cells with the learned potential PET-MAD, 64 runs (172 atoms): 2,326 to 5,954 s each on 4 vCPUs (AMD EPYC, Intel Xeon).", "r²SCAN relaxation, 128 runs (172 atoms): 147 to 1,812 s each on 16 vCPUs (AMD EPYC, Intel Xeon).", "HSE06 single point, 4 runs (172 atoms): 486 to 867 s each on 16 vCPUs (AMD EPYC, Intel Xeon)."]}